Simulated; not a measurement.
{"formula": "Ba3Er2P4S16", "space_group": "Pbcn", "property": "relaxed structure and ground state", "method": {"name": "r²SCAN0", "program": "our DFT code", "in_general": "The crystal is relaxed with density functional theory in our DFT code, a plane-wave PAW code, using r²SCAN0, a hybrid of r²SCAN with a quarter of exact exchange, with spin. DFT starts from a learned potential's guess (PET-MAD or PET-OMat) where that lies near the starting structure, and from the starting structure too where the guess goes far. A few collinear magnetic orders are tried wherever a moment survives, and the relaxation keeps the starting symmetry unless such an order lowers it. All this is at 0 K, for perfectly ordered crystals, without zero-point energy, spin–orbit coupling, a Hubbard U or long-range dispersion forces. Here r²SCAN relaxes each crystal first and searches its magnetic orders. r²SCAN0 then relaxes it again on a coarser k-mesh, and its energy is corrected to the usual mesh by the change that r²SCAN shows between the two. In HSE06, where we tested it, that leaves an error of about 2 meV per atom in an insulator, and up to 20 in a metal. Where both functionals give a crystal no moments and a gap of over 0.15 eV, and r²SCAN shows that the coarser mesh displaces its structure, that is corrected in the same way.", "caveats": ["Here k is in the reciprocal axes of the conventional cell. r²SCAN0 is meant for wide gaps. In our tests, those that it put under 5 eV were 0.8 eV too wide on average.", "Holding 4f in the core can leave false steps in formation energy against La and Lu, which keep it in the valence. We haven't measured them in r²SCAN0. A frozen 4f shell overstates the lanthanides' contraction. In our r²SCAN tests against measured cells, insulators' volumes were typically 2% too large with Pr or Nd and 1 to 2% too small with Dy to Tm, against 0.5% too large with Y, La or Lu.", "Our PAW files hold the 4f electrons of Er in the core, as those of a trivalent ion, so its 4f moments and levels are left out unless a method treats that shell by name."]}, "notes": ["Er is calculated as trivalent, with its 4f electrons held in the core, so their moment and levels are left out. Its PAW file is pslibrary's, regenerated by Quantum ESPRESSO 7.5's atomic code with an added f projector that was set by agreement with VASP.", "Holding 4f in the core can leave false steps in formation energy against La and Lu, which keep it in the valence. We haven't measured them in r²SCAN0. A frozen 4f shell overstates the lanthanides' contraction. In our r²SCAN tests against measured cells, insulators' volumes were typically 2% too large with Pr or Nd and 1 to 2% too small with Dy to Tm, against 0.5% too large with Y, La or Lu."], "structure": {"cell": {"a": 19.223, "b": 10.312, "c": 12.635}, "sites": [["Ba", "4c", 0, 0.117, 0.25], ["Ba", "8d", 0.2268, 0.2094, 0.6083], ["Er", "8d", 0.0732, 0.3722, 0.8875], ["P", "8d", 0.1018, 0.4953, 0.14], ["P", "8d", 0.131, 0.0651, 0.9511], ["S", "8d", 0.0162, 0.3888, 0.0986], ["S", "8d", 0.0325, 0.1219, 0.9153], ["S", "8d", 0.0681, 0.3214, 0.6705], ["S", "8d", 0.1472, 0.0717, 0.1114], ["S", "8d", 0.1499, 0.1122, 0.3937], ["S", "8d", 0.1508, 0.4345, 0.2696], ["S", "8d", 0.1662, 0.4952, 0.5144], ["S", "8d", 0.1908, 0.2105, 0.8853]], "relaxed_in": "r²SCAN0", "starting_structure": "a measured one from the Crystallography Open Database", "before_relaxation": {"space_group": "Pbcn", "cell": {"a": 19.078, "b": 10.241, "c": 12.568}, "sites": [["Ba", "4c", 0, 0.1194, 0.25], ["Ba", "8d", 0.2274, 0.2111, 0.6118], ["Er", "8d", 0.0734, 0.3715, 0.8872], ["P", "8d", 0.1023, 0.4947, 0.1401], ["P", "8d", 0.1311, 0.062, 0.9516], ["S", "8d", 0.0155, 0.3874, 0.0987], ["S", "8d", 0.0315, 0.1196, 0.9151], ["S", "8d", 0.0689, 0.3196, 0.6696], ["S", "8d", 0.1469, 0.0697, 0.1135], ["S", "8d", 0.15, 0.1176, 0.3943], ["S", "8d", 0.1518, 0.4326, 0.2702], ["S", "8d", 0.1676, 0.4948, 0.5137], ["S", "8d", 0.192, 0.2083, 0.8853]]}}, "values": {"volume_Å3_per_atom": 25.05, "density_g_per_cm3": 3.67, "band_gap_eV": 4.4, "least_direct_gap_eV": 4.42, "magnetic_order_without_4f_moments": "none"}, "measured": ["The calculation began from the structure of COD 4000671 (Klawitter et al., Chemistry of Materials, 2005, doi:10.1021/cm051860n)."], "notes_on_the_results": {"notes": ["Relaxed Ba₃Er₂P₄S₁₆: space group Pbcn, 100 atoms in the primitive cell, 25.05 Å³ per atom, 3.67 g/cm³", "Neighbours: Ba1 has 8 S (2 at 3.29, 2 at 3.36 and 4 at 3.41 Å) [distorted BaS₈ cube]. Ba2 has 9 S at 3.24 to 3.57 Å. Er has 8 S at 2.72 to 3.01 Å. P1 and P2 have 4 S at 1.99 to 2.06 Å. S1 and S3 have 1 P at 2.03 to 2.05 Å, 2 Er at 2.79 to 3.01 Å and 1 Ba at 3.36 to 3.41 Å. S2 and S6 have 1 P at 1.99 to 2.03 Å, 1 Er at 2.72 to 2.90 Å and 1 Ba at 3.29 to 3.45 Å. S4 has 1 P at 2.05 Å and 3 Ba (1 at 3.28, 1 at 3.31 and 1 at 3.36 Å). S5 has 1 P at 2.00 Å and 2 Ba at 3.25 and 3.41 Å. S7 and S8 have 1 P at 2.01 to 2.06 Å, 1 Er at 2.76 to 2.81 Å and 2 Ba at 3.24 to 3.57 Å. The shortest Ba–P distance is 3.90 Å.", "Formation energy: −1.456 eV per atom, from bcc Ba (space group Im-3m), hcp Er (space group P6_3/mmc), black P (space group Cmce; measured enthalpies usually start from red P or else from white P, which lies higher) and orthorhombic S₈ (space group Fddd).", "Magnetism: no moments. Er's 4f moment is left out, since its 4f electrons are held in the core.", "r²SCAN had relaxed the crystal to 25.16 Å³ per atom.", "Band gap (r²SCAN0): 4.40 eV, indirect, from Γ to a point near k = (0.04, 0.28, 0.28). At their nearest, the two edges' k-points lie 0.22 Å⁻¹ apart. The least direct gap is 4.42 eV, at a point near k = (0, 0, 0.18). On this structure r²SCAN's gap is 2.81 eV, and its least direct gap is 2.82 eV. Here k is in the reciprocal axes of the conventional cell. r²SCAN0 is meant for wide gaps. In our tests, those that it put under 5 eV were 0.8 eV too wide on average."]}, "run_times": {"this_calculation": ["The learned potential PET-OMat, first guess at the structure, which DFT may not use (100 atoms): 16 s on 4 vCPUs (AMD EPYC).", "Our DFT code, r²SCAN single point, 4 runs (100 atoms): from 37 s (2 k-points) to 3.1 min (18 k-points) on 16 vCPUs, summing to 8.3 min.", "Our DFT code, r²SCAN relaxation (100 atoms, 4 k-points, 6 steps): 1.9 min on 16 vCPUs (Intel Xeon).", "Our DFT code, r²SCAN0 relaxation (100 atoms, 2 k-points, 5 steps): 4.8 h on 32 vCPUs (Intel Xeon).", "Our DFT code, r²SCAN single point with band energies, 3 runs (100 atoms, 4 k-points): from 73 s (bands at 20 k-points) to 6.0 min (bands at 36 k-points) on 16 vCPUs (Intel Xeon), summing to 11 min.", "Our DFT code, r²SCAN0 single point with band energies (100 atoms, 2 k-points, bands at 2 k-points): 72 min on 32 vCPUs (AMD EPYC).", "Together these used 198 vCPU-hours."]}}